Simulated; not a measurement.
{"formula": "RbKIn2I4", "space_group": "P2/m", "property": "band gap", "method": {"name": "HSE06, without phonons or spin–orbit coupling, but for the values that name the coupling", "program": "dft", "known_error": "In our tests on 31 oxides and halides of Zn, Cd, Ga, In, Ge, Sn or Sb, HSE06's gap was nearly always narrower than the measured one, by 0.55 eV on average."}, "notes": ["The change that spin–orbit coupling makes to the gap is from HSE06 made self-consistent with it.", "Coordinates of k are in the reciprocal axes of the conventional cell."], "values": {"band_gap_eV": 3.12, "gap_type": "direct", "valence_top_at": "zone-boundary point k = (0.5, 0, 0)", "conduction_bottom_at": "zone-boundary point k = (0.5, 0, 0)", "least_direct_gap_eV": 3.12, "band_gap_with_spin_orbit_eV": 3.02, "least_direct_gap_with_spin_orbit_eV": 3.02}, "structure": {"cell": {"a": 8.653, "b": 4.973, "c": 8.625, "beta": 109.35}, "sites": [["Rb", "1a", 0, 0, 0], ["K", "1f", 0, 0.5, 0.5], ["In", "1e", 0.5, 0.5, 0], ["In", "1g", 0.5, 0, 0.5], ["I", "2m", 0.255, 0, 0.7464], ["I", "2n", 0.259, 0.5, 0.2584]], "relaxed_in": "r²SCAN+rVV10", "starting_structure": "a calculated one from the Alexandria database"}, "ground_state": {"method": "r²SCAN+rVV10", "program": "dft", "energy_above_hull_meV_per_atom": 47, "band_gap_eV": 2.7, "band_gap_with_spin_orbit_eV": 2.61, "magnetic_order": "none"}, "run_times": {"this_property": ["HSE06 single point with band energies, 2 runs (8 atoms): 12 s (12 k-points, bands at 1 k-point) and 29 s (45 k-points, bands at 10 k-points) on 16 vCPUs (Intel Xeon).", "HSE06+SOC single point with band energies (8 atoms, 12 k-points, bands at 1 k-point): 56 s on 16 vCPUs (Intel Xeon).", "Together these used 26 vCPU-minutes."]}}